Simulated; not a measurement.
{"formula": "Ba2ZnBi2", "space_group": "Ibam", "property": "point defect", "of": {"defect": "C on Bi's site"}, "method": {"name": "HSE06 supercell at one k-point, with the atoms held where r²SCAN+rVV10 left them after a search in PBEsol, and corrected for its size", "program": "VASP 6.6.1, with our DFT code for the band gap and the permittivities, and pydefect 0.10.1 for the correction"}, "notes": ["Charges from +1 to −1 were calculated, in a supercell of 50 atoms whose images lie 13.4 Å apart. There, at one mean-value k-point, away from Γ, VASP relaxed eleven defect structures with PBEsol, and then, with r²SCAN+rVV10, the best at each charge that the defect held. A relaxation stops, often at its first step in the second functional, once it is predicted to gain under 4 meV more in the first or 8 meV in the second, and that gain is counted. One that runs out of steps may have up to 50 meV left. The size correction (after Kumagai and Oba) uses a static permittivity of 17 to 26 by axis.", "The remaining notes are on the crystal's structure and ground state.", "Without spin–orbit coupling, the gap in r²SCAN+rVV10 of a compound of Pb, Bi or Po can be far wider than the real one, as it is in PbTe and Bi₂Te₃.", "With spin–orbit coupling a gap in r²SCAN+rVV10 is usually too narrow, so it needn't be nearer the real one than the gap without."], "caution": "Some of these results are doubtful; see the notes after them.", "structure": {"cell": {"a": 7.299, "b": 14.372, "c": 7.096}, "sites": [["Ba", "8j", 0.207, 0.3647, 0], ["Zn", "4a", 0, 0, 0.25], ["Bi", "8j", 0.2088, 0.1129, 0]], "relaxed_in": "r²SCAN+rVV10", "starting_structure": "a measured one from the Crystallography Open Database"}, "values": {"host_band_gap_eV": 0.55, "stable_charges": [1, -1], "transition_levels": [{"charges": "+1/-1", "above_valence_band_eV": 0.18, "below_conduction_band_eV": 0.37}]}, "ground_state": {"method": "r²SCAN+rVV10", "program": "our DFT code", "energy_above_hull_meV_per_atom": 0, "magnetic_order": "none"}, "notes_on_the_results": {"notes": ["VASP then ran HSE06 on three of the defect's structures and on the perfect cell, with the atoms held. Those are the states that were stable in r²SCAN or might become so, and the hybrid hasn't tested any other charge. The valence-band top is the perfect cell's highest level, moved by r²SCAN's step from its k-point to the true top, and the gap of 0.6 eV is HSE06's by our DFT code. Spin–orbit coupling is left out, and may narrow that gap by up to about 1 eV.", "As the Fermi level rises through the gap, the defect's charge goes from +1 to −1. (+1/−1) lies 0.18 eV above the valence-band top and 0.37 eV below the conduction-band bottom. It takes more than one electron at once (negative U), and there the charge 0 lies 0.17 eV higher by a hydrogen-like estimate.", "Counting from the valence-band top, the study from r²SCAN+rVV10's energies, in the same gap, has (+1/−1) at 0.06 eV.", "At a charge of −1, it has 2 Zn at 1.92 to 2.09 Å and 4 Ba at 2.96 to 3.54 Å, where Bi had 2 Zn at 2.85 Å and 6 Ba at 3.62 to 3.68 Å (of which 2 Ba are now 4.15 to 4.40 Å away), and lies 0.6 Å off the site, and one Zn atom has moved 1.6 Å towards the defect's site. At a charge of +1, it has 2 Zn at 1.91 Å and 2 Ba at 2.76 to 2.84 Å, where Bi had 2 Zn at 2.85 Å and 6 Ba at 3.62 to 3.68 Å (of which 4 Ba are now 4.74 to 5.60 Å away), and lies 2.2 Å off the site.", "At a charge of +1 it has moved so far that it is really an interstitial beside a vacancy. Only the nearest neighbours are listed, so longer bonds may be left out.", "The remaining notes are on the crystal's structure and ground state.", "Spin–orbit coupling takes the ground state's density of states at the Fermi level from 0.00 to 0.07 per eV per atom."], "on_the_method": {"known_error": "Only two deep acceptors' levels were checked, which were 0.06 and 0.13 eV deeper than measured."}}, "run_times": {"this_property": ["Our DFT code, r²SCAN single point, 2 runs (10 atoms): 9 s (32 k-points) and 12 s (120 k-points) on 4 vCPUs (AMD EPYC).", "Our DFT code, r²SCAN single point with band energies (10 atoms, 72 k-points, bands at 80 k-points): 10 s on 16 vCPUs (AMD EPYC).", "Our DFT code, r²SCAN single point with band energies (10 atoms, 72 k-points, bands at 22 k-points): 17 s on 4 vCPUs (AMD EPYC).", "Our DFT code, HSE06 single point with band energies (10 atoms, 48 k-points, bands at 2 k-points): 96 s on 16 vCPUs (Intel Xeon).", "Our DFT code, r²SCAN single point with band energies (10 atoms, 48 k-points, bands at 4 k-points): 13 s on 4 vCPUs (Intel Xeon Platinum 8488C).", "Our DFT code, r²SCAN DFPT Γ-point phonons, permittivity and Born charges with their ground state (10 atoms, 120 k-points, 7×7×7 k-mesh for the density and further k-points of its own for the field's response): 11 s on one H100 GPU.", "pydefect, finite-size charge corrections, 12 runs: 2 to 3 s each on 4 vCPUs, summing to 30 s.", "Its runs, timed or not, include those on the perfect crystal, and the semilocal search for the defect's structures."]}}